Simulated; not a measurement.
{"series": "on α-cristobalite SiO₂(101) with 4.9 single silanols per nm²: first SnMe₄ binds at O–H and loses Me as CH₄; and in this step HY replaces the grafted group's Me with Y, releasing CH₄", "what_changes": "the molecule HY", "about": "These values are gathered from the members' own records, and the series may have further members that aren't given here. A pair of members is compared in the methods that have both. The methods disagree on it if two put it in opposite orders, each by more than any stated margin, and it's otherwise too close to tell if one is within that margin. Signs are counted likewise. A percentage is null where the mean size is within the margin. Agreement between methods doesn't show that they're right.", "quantities": [{"quantity": "the barrier from the lowest earlier minimum on the surface to the saddle, in eV", "methods_and_checks": ["Plane-wave PAW DFT on slabs in VASP 6.6.1, with no zero-point terms. A learned potential proposed the structures, r²SCAN+rVV10 converged them, and any other method is a single point on those. This sort of step missed our check against measurements. Against 4 measured apparent activation energies, of silanes with silica's OH and of water with Al–CH₃, with zero-point terms added, r²SCAN+rVV10 was off by 0.27 eV on average (31% of their mean size), and too low in 2. On the same structures the error was 0.26 eV (30%) in HSE06-D3(BJ), 0.28 eV (33%) in rev-vdW-DF2, 0.48 eV (56%) in RPBE. Of 5 differences over 0.3 eV between those cases, r²SCAN+rVV10 had the right sign in 3, and was off by 0.45 eV (55%) on average. One reference was measured in supercritical CO₂, and one is our slope through two measured rates. No barrier of a metal precursor, or on a nitride, was checked. As a rough test of energies, one molecule's ligand exchanges in r²SCAN+rVV10 released this share of a whole cycle's measured heat, which includes the film's condensation: 72% for Al₂O₃. These checks, and any counts of repeated searches, are from calculations in our DFT code, another code. On our DFT code's structures for 81 cases, VASP's barriers and energies differed from that code's by a mean 0.016 eV in r²SCAN+rVV10 (1.4% of their mean size), by 0.009 eV or less in HSE06-D3(BJ) and RPBE (under 1%), and by 0.031 eV in rev-vdW-DF2 (3%). In the 38 quickest of 64 cases that were repeated whole, r²SCAN+rVV10's values differed by a median 0.013 eV (1%). But three of those searches ended with another path or site, and had values up to fourfold, or 1.5 eV, apart. RPBE has no dispersion term, so can put a state that dispersion binds, as it does a large adsorbed molecule, far too high. The methods' agreement is therefore also counted without it. A value “on a cluster” is a hybrid's on the slab, corrected to the named method on a cluster that is cut from it, and so isn't independent of that hybrid's."], "members": [{"member": "H₂O", "r²SCAN+rVV10": 1.55, "CCSD(T) on a cluster": 1.81, "HSE06-D3(BJ)": 1.69, "rev-vdW-DF2": 1.53, "RPBE": 1.43, "ωB97M-V on a cluster": 1.74}, {"member": "NH₃", "note": "Its own record lists a doubt.", "r²SCAN+rVV10": 1.54, "CCSD(T) on a cluster": 1.88, "HSE06-D3(BJ)": 1.78, "rev-vdW-DF2": 1.59, "RPBE": 1.9, "ωB97M-V on a cluster": 1.78}], "agreement": {"margin": 0.03, "all methods but CCSD(T) on a cluster and RPBE and ωB97M-V on a cluster": {"on_each_member's_sign": {"agree": 2, "disagree": 0}, "on_each_pair's_order": {"agree": 0, "disagree": 0, "too_close_to_tell": 1}}, "all methods": {"on_each_member's_sign": {"agree": 2, "disagree": 0}, "on_each_pair's_order": {"agree": 0, "disagree": 0, "too_close_to_tell": 1}}, "HSE06-D3(BJ) against r²SCAN+rVV10": {"on_each_member's_sign": {"agree": 2, "disagree": 0}, "on_each_pair's_order": {"agree": 0, "disagree": 0, "too_close_to_tell": 1}, "mean_difference": 0.19, "mean_absolute_difference_as_percent_of_the_mean_size": 12.3, "mean_absolute_difference_in_changes_between_members_as_percent_of_their_mean_size": null}, "rev-vdW-DF2 against r²SCAN+rVV10": {"on_each_member's_sign": {"agree": 2, "disagree": 0}, "on_each_pair's_order": {"agree": 0, "disagree": 0, "too_close_to_tell": 1}, "mean_difference": 0.015, "mean_absolute_difference_as_percent_of_the_mean_size": 2.3, "mean_absolute_difference_in_changes_between_members_as_percent_of_their_mean_size": null}, "CCSD(T) on a cluster against r²SCAN+rVV10": {"on_each_member's_sign": {"agree": 2, "disagree": 0}, "on_each_pair's_order": {"agree": 0, "disagree": 0, "too_close_to_tell": 1}, "mean_difference": 0.3, "mean_absolute_difference_as_percent_of_the_mean_size": 19.4, "mean_absolute_difference_in_changes_between_members_as_percent_of_their_mean_size": null}, "RPBE against r²SCAN+rVV10": {"on_each_member's_sign": {"agree": 2, "disagree": 0}, "on_each_pair's_order": {"agree": 0, "disagree": 0, "too_close_to_tell": 1}, "mean_difference": 0.12, "mean_absolute_difference_as_percent_of_the_mean_size": 15.5, "mean_absolute_difference_in_changes_between_members_as_percent_of_their_mean_size": null}, "ωB97M-V on a cluster against r²SCAN+rVV10": {"on_each_member's_sign": {"agree": 2, "disagree": 0}, "on_each_pair's_order": {"agree": 0, "disagree": 0, "too_close_to_tell": 1}, "mean_difference": 0.215, "mean_absolute_difference_as_percent_of_the_mean_size": 13.9, "mean_absolute_difference_in_changes_between_members_as_percent_of_their_mean_size": null}}}, {"quantity": "the largest rise on the whole way from the reactants to the products, any desorption included, in eV", "methods_and_checks": ["Plane-wave PAW DFT on slabs in VASP 6.6.1, with no zero-point terms. A learned potential proposed the structures, r²SCAN+rVV10 converged them, and any other method is a single point on those. This sort of step missed our check against measurements. Against 4 measured apparent activation energies, of silanes with silica's OH and of water with Al–CH₃, with zero-point terms added, r²SCAN+rVV10 was off by 0.27 eV on average (31% of their mean size), and too low in 2. On the same structures the error was 0.26 eV (30%) in HSE06-D3(BJ), 0.28 eV (33%) in rev-vdW-DF2, 0.48 eV (56%) in RPBE. Of 5 differences over 0.3 eV between those cases, r²SCAN+rVV10 had the right sign in 3, and was off by 0.45 eV (55%) on average. One reference was measured in supercritical CO₂, and one is our slope through two measured rates. No barrier of a metal precursor, or on a nitride, was checked. As a rough test of energies, one molecule's ligand exchanges in r²SCAN+rVV10 released this share of a whole cycle's measured heat, which includes the film's condensation: 72% for Al₂O₃. These checks, and any counts of repeated searches, are from calculations in our DFT code, another code. On our DFT code's structures for 81 cases, VASP's barriers and energies differed from that code's by a mean 0.016 eV in r²SCAN+rVV10 (1.4% of their mean size), by 0.009 eV or less in HSE06-D3(BJ) and RPBE (under 1%), and by 0.031 eV in rev-vdW-DF2 (3%). In the 38 quickest of 64 cases that were repeated whole, r²SCAN+rVV10's values differed by a median 0.013 eV (1%). But three of those searches ended with another path or site, and had values up to fourfold, or 1.5 eV, apart. RPBE has no dispersion term, so can put a state that dispersion binds, as it does a large adsorbed molecule, far too high. The methods' agreement is therefore also counted without it. A value “on a cluster” is a hybrid's on the slab, corrected to the named method on a cluster that is cut from it, and so isn't independent of that hybrid's."], "members": [{"member": "H₂O", "r²SCAN+rVV10": 1.55, "CCSD(T) on a cluster": 1.81, "HSE06-D3(BJ)": 1.69, "rev-vdW-DF2": 1.53, "RPBE": 1.43, "ωB97M-V on a cluster": 1.74}, {"member": "NH₃", "note": "Its own record lists a doubt.", "r²SCAN+rVV10": 1.54, "CCSD(T) on a cluster": 1.88, "HSE06-D3(BJ)": 1.78, "rev-vdW-DF2": 1.59, "RPBE": 1.9, "ωB97M-V on a cluster": 1.78}], "agreement": {"margin": 0.03, "all methods but CCSD(T) on a cluster and RPBE and ωB97M-V on a cluster": {"on_each_member's_sign": {"agree": 2, "disagree": 0}, "on_each_pair's_order": {"agree": 0, "disagree": 0, "too_close_to_tell": 1}}, "all methods": {"on_each_member's_sign": {"agree": 2, "disagree": 0}, "on_each_pair's_order": {"agree": 0, "disagree": 0, "too_close_to_tell": 1}}, "HSE06-D3(BJ) against r²SCAN+rVV10": {"on_each_member's_sign": {"agree": 2, "disagree": 0}, "on_each_pair's_order": {"agree": 0, "disagree": 0, "too_close_to_tell": 1}, "mean_difference": 0.19, "mean_absolute_difference_as_percent_of_the_mean_size": 12.3, "mean_absolute_difference_in_changes_between_members_as_percent_of_their_mean_size": null}, "rev-vdW-DF2 against r²SCAN+rVV10": {"on_each_member's_sign": {"agree": 2, "disagree": 0}, "on_each_pair's_order": {"agree": 0, "disagree": 0, "too_close_to_tell": 1}, "mean_difference": 0.015, "mean_absolute_difference_as_percent_of_the_mean_size": 2.3, "mean_absolute_difference_in_changes_between_members_as_percent_of_their_mean_size": null}, "CCSD(T) on a cluster against r²SCAN+rVV10": {"on_each_member's_sign": {"agree": 2, "disagree": 0}, "on_each_pair's_order": {"agree": 0, "disagree": 0, "too_close_to_tell": 1}, "mean_difference": 0.3, "mean_absolute_difference_as_percent_of_the_mean_size": 19.4, "mean_absolute_difference_in_changes_between_members_as_percent_of_their_mean_size": null}, "RPBE against r²SCAN+rVV10": {"on_each_member's_sign": {"agree": 2, "disagree": 0}, "on_each_pair's_order": {"agree": 0, "disagree": 0, "too_close_to_tell": 1}, "mean_difference": 0.12, "mean_absolute_difference_as_percent_of_the_mean_size": 15.5, "mean_absolute_difference_in_changes_between_members_as_percent_of_their_mean_size": null}, "ωB97M-V on a cluster against r²SCAN+rVV10": {"on_each_member's_sign": {"agree": 2, "disagree": 0}, "on_each_pair's_order": {"agree": 0, "disagree": 0, "too_close_to_tell": 1}, "mean_difference": 0.215, "mean_absolute_difference_as_percent_of_the_mean_size": 13.9, "mean_absolute_difference_in_changes_between_members_as_percent_of_their_mean_size": null}}}, {"quantity": "the saddle's energy from the gas, in eV", "methods_and_checks": ["Plane-wave PAW DFT on slabs in VASP 6.6.1, with no zero-point terms. A learned potential proposed the structures, r²SCAN+rVV10 converged them, and any other method is a single point on those. This sort of step missed our check against measurements. Against 4 measured apparent activation energies, of silanes with silica's OH and of water with Al–CH₃, with zero-point terms added, r²SCAN+rVV10 was off by 0.27 eV on average (31% of their mean size), and too low in 2. On the same structures the error was 0.26 eV (30%) in HSE06-D3(BJ), 0.28 eV (33%) in rev-vdW-DF2, 0.48 eV (56%) in RPBE. Of 5 differences over 0.3 eV between those cases, r²SCAN+rVV10 had the right sign in 3, and was off by 0.45 eV (55%) on average. One reference was measured in supercritical CO₂, and one is our slope through two measured rates. No barrier of a metal precursor, or on a nitride, was checked. As a rough test of energies, one molecule's ligand exchanges in r²SCAN+rVV10 released this share of a whole cycle's measured heat, which includes the film's condensation: 72% for Al₂O₃. These checks, and any counts of repeated searches, are from calculations in our DFT code, another code. On our DFT code's structures for 81 cases, VASP's barriers and energies differed from that code's by a mean 0.016 eV in r²SCAN+rVV10 (1.4% of their mean size), by 0.009 eV or less in HSE06-D3(BJ) and RPBE (under 1%), and by 0.031 eV in rev-vdW-DF2 (3%). In the 38 quickest of 64 cases that were repeated whole, r²SCAN+rVV10's values differed by a median 0.013 eV (1%). But three of those searches ended with another path or site, and had values up to fourfold, or 1.5 eV, apart. RPBE has no dispersion term, so can put a state that dispersion binds, as it does a large adsorbed molecule, far too high. The methods' agreement is therefore also counted without it. A value “on a cluster” is a hybrid's on the slab, corrected to the named method on a cluster that is cut from it, and so isn't independent of that hybrid's."], "members": [{"member": "H₂O", "r²SCAN+rVV10": 0.76, "CCSD(T) on a cluster": 1.1, "HSE06-D3(BJ)": 0.96, "rev-vdW-DF2": 0.82, "RPBE": 1.14, "ωB97M-V on a cluster": 1.02}, {"member": "NH₃", "note": "Its own record lists a doubt.", "r²SCAN+rVV10": 0.85, "CCSD(T) on a cluster": 1.28, "HSE06-D3(BJ)": 1.11, "rev-vdW-DF2": 0.94, "RPBE": 1.59, "ωB97M-V on a cluster": 1.18}], "agreement": {"margin": 0.03, "all methods but CCSD(T) on a cluster and RPBE and ωB97M-V on a cluster": {"on_each_member's_sign": {"agree": 2, "disagree": 0}, "on_each_pair's_order": {"agree": 1, "disagree": 0}}, "all methods": {"on_each_member's_sign": {"agree": 2, "disagree": 0}, "on_each_pair's_order": {"agree": 1, "disagree": 0}}, "HSE06-D3(BJ) against r²SCAN+rVV10": {"on_each_member's_sign": {"agree": 2, "disagree": 0}, "on_each_pair's_order": {"agree": 1, "disagree": 0}, "mean_difference": 0.23, "mean_absolute_difference_as_percent_of_the_mean_size": 28.6, "mean_absolute_difference_in_changes_between_members_as_percent_of_their_mean_size": 66.7}, "rev-vdW-DF2 against r²SCAN+rVV10": {"on_each_member's_sign": {"agree": 2, "disagree": 0}, "on_each_pair's_order": {"agree": 1, "disagree": 0}, "mean_difference": 0.075, "mean_absolute_difference_as_percent_of_the_mean_size": 9.3, "mean_absolute_difference_in_changes_between_members_as_percent_of_their_mean_size": 33.3}, "CCSD(T) on a cluster against r²SCAN+rVV10": {"on_each_member's_sign": {"agree": 2, "disagree": 0}, "on_each_pair's_order": {"agree": 1, "disagree": 0}, "mean_difference": 0.385, "mean_absolute_difference_as_percent_of_the_mean_size": 47.8, "mean_absolute_difference_in_changes_between_members_as_percent_of_their_mean_size": 100.0}, "RPBE against r²SCAN+rVV10": {"on_each_member's_sign": {"agree": 2, "disagree": 0}, "on_each_pair's_order": {"agree": 1, "disagree": 0}, "mean_difference": 0.56, "mean_absolute_difference_as_percent_of_the_mean_size": 69.6, "mean_absolute_difference_in_changes_between_members_as_percent_of_their_mean_size": 400.0}, "ωB97M-V on a cluster against r²SCAN+rVV10": {"on_each_member's_sign": {"agree": 2, "disagree": 0}, "on_each_pair's_order": {"agree": 1, "disagree": 0}, "mean_difference": 0.295, "mean_absolute_difference_as_percent_of_the_mean_size": 36.6, "mean_absolute_difference_in_changes_between_members_as_percent_of_their_mean_size": 77.8}}}, {"quantity": "the adsorption energy, in eV", "methods_and_checks": ["Plane-wave PAW DFT on slabs in VASP 6.6.1, with no zero-point terms. A learned potential proposed the structures, r²SCAN+rVV10 converged them, and any other method is a single point on those. This sort of step missed our check against measurements. Against 4 measured apparent activation energies, of silanes with silica's OH and of water with Al–CH₃, with zero-point terms added, r²SCAN+rVV10 was off by 0.27 eV on average (31% of their mean size), and too low in 2. On the same structures the error was 0.26 eV (30%) in HSE06-D3(BJ), 0.28 eV (33%) in rev-vdW-DF2, 0.48 eV (56%) in RPBE. Of 5 differences over 0.3 eV between those cases, r²SCAN+rVV10 had the right sign in 3, and was off by 0.45 eV (55%) on average. One reference was measured in supercritical CO₂, and one is our slope through two measured rates. No barrier of a metal precursor, or on a nitride, was checked. As a rough test of energies, one molecule's ligand exchanges in r²SCAN+rVV10 released this share of a whole cycle's measured heat, which includes the film's condensation: 72% for Al₂O₃. These checks, and any counts of repeated searches, are from calculations in our DFT code, another code. On our DFT code's structures for 81 cases, VASP's barriers and energies differed from that code's by a mean 0.016 eV in r²SCAN+rVV10 (1.4% of their mean size), by 0.009 eV or less in HSE06-D3(BJ) and RPBE (under 1%), and by 0.031 eV in rev-vdW-DF2 (3%). In the 38 quickest of 64 cases that were repeated whole, r²SCAN+rVV10's values differed by a median 0.013 eV (1%). But three of those searches ended with another path or site, and had values up to fourfold, or 1.5 eV, apart. RPBE has no dispersion term, so can put a state that dispersion binds, as it does a large adsorbed molecule, far too high. The methods' agreement is therefore also counted without it. A value “on a cluster” is a hybrid's on the slab, corrected to the named method on a cluster that is cut from it, and so isn't independent of that hybrid's."], "members": [{"member": "H₂O", "r²SCAN+rVV10": -0.79, "CCSD(T) on a cluster": -0.71, "HSE06-D3(BJ)": -0.73, "rev-vdW-DF2": -0.71, "RPBE": -0.29, "ωB97M-V on a cluster": -0.73}, {"member": "NH₃", "note": "Its own record lists a doubt.", "r²SCAN+rVV10": -0.69, "CCSD(T) on a cluster": -0.6, "HSE06-D3(BJ)": -0.67, "rev-vdW-DF2": -0.65, "RPBE": -0.31, "ωB97M-V on a cluster": -0.6}], "agreement": {"margin": 0.03, "all methods but CCSD(T) on a cluster and RPBE and ωB97M-V on a cluster": {"on_each_member's_sign": {"agree": 2, "disagree": 0}, "on_each_pair's_order": {"agree": 1, "disagree": 0}}, "all methods": {"on_each_member's_sign": {"agree": 2, "disagree": 0}, "on_each_pair's_order": {"agree": 0, "disagree": 0, "too_close_to_tell": 1}}, "HSE06-D3(BJ) against r²SCAN+rVV10": {"on_each_member's_sign": {"agree": 2, "disagree": 0}, "on_each_pair's_order": {"agree": 1, "disagree": 0}, "mean_difference": 0.04, "mean_absolute_difference_as_percent_of_the_mean_size": 5.4, "mean_absolute_difference_in_changes_between_members_as_percent_of_their_mean_size": 40.0}, "rev-vdW-DF2 against r²SCAN+rVV10": {"on_each_member's_sign": {"agree": 2, "disagree": 0}, "on_each_pair's_order": {"agree": 1, "disagree": 0}, "mean_difference": 0.06, "mean_absolute_difference_as_percent_of_the_mean_size": 8.1, "mean_absolute_difference_in_changes_between_members_as_percent_of_their_mean_size": 40.0}, "CCSD(T) on a cluster against r²SCAN+rVV10": {"on_each_member's_sign": {"agree": 2, "disagree": 0}, "on_each_pair's_order": {"agree": 1, "disagree": 0}, "mean_difference": 0.085, "mean_absolute_difference_as_percent_of_the_mean_size": 11.5, "mean_absolute_difference_in_changes_between_members_as_percent_of_their_mean_size": 10.0}, "RPBE against r²SCAN+rVV10": {"on_each_member's_sign": {"agree": 2, "disagree": 0}, "on_each_pair's_order": {"agree": 0, "disagree": 0, "too_close_to_tell": 1}, "mean_difference": 0.44, "mean_absolute_difference_as_percent_of_the_mean_size": 59.5, "mean_absolute_difference_in_changes_between_members_as_percent_of_their_mean_size": 120.0}, "ωB97M-V on a cluster against r²SCAN+rVV10": {"on_each_member's_sign": {"agree": 2, "disagree": 0}, "on_each_pair's_order": {"agree": 1, "disagree": 0}, "mean_difference": 0.075, "mean_absolute_difference_as_percent_of_the_mean_size": 10.1, "mean_absolute_difference_in_changes_between_members_as_percent_of_their_mean_size": 30.0}}}, {"quantity": "the reaction energy, in eV", "methods_and_checks": ["Plane-wave PAW DFT on slabs in VASP 6.6.1, with no zero-point terms. A learned potential proposed the structures, r²SCAN+rVV10 converged them, and any other method is a single point on those. This sort of step missed our check against measurements. Against 4 measured apparent activation energies, of silanes with silica's OH and of water with Al–CH₃, with zero-point terms added, r²SCAN+rVV10 was off by 0.27 eV on average (31% of their mean size), and too low in 2. On the same structures the error was 0.26 eV (30%) in HSE06-D3(BJ), 0.28 eV (33%) in rev-vdW-DF2, 0.48 eV (56%) in RPBE. Of 5 differences over 0.3 eV between those cases, r²SCAN+rVV10 had the right sign in 3, and was off by 0.45 eV (55%) on average. One reference was measured in supercritical CO₂, and one is our slope through two measured rates. No barrier of a metal precursor, or on a nitride, was checked. As a rough test of energies, one molecule's ligand exchanges in r²SCAN+rVV10 released this share of a whole cycle's measured heat, which includes the film's condensation: 72% for Al₂O₃. These checks, and any counts of repeated searches, are from calculations in our DFT code, another code. On our DFT code's structures for 81 cases, VASP's barriers and energies differed from that code's by a mean 0.016 eV in r²SCAN+rVV10 (1.4% of their mean size), by 0.009 eV or less in HSE06-D3(BJ) and RPBE (under 1%), and by 0.031 eV in rev-vdW-DF2 (3%). In the 38 quickest of 64 cases that were repeated whole, r²SCAN+rVV10's values differed by a median 0.013 eV (1%). But three of those searches ended with another path or site, and had values up to fourfold, or 1.5 eV, apart. RPBE has no dispersion term, so can put a state that dispersion binds, as it does a large adsorbed molecule, far too high. The methods' agreement is therefore also counted without it. A value “on a cluster” is a hybrid's on the slab, corrected to the named method on a cluster that is cut from it, and so isn't independent of that hybrid's."], "members": [{"member": "H₂O", "r²SCAN+rVV10": -0.93, "CCSD(T) on a cluster": -0.82, "HSE06-D3(BJ)": -0.78, "rev-vdW-DF2": -0.84, "RPBE": -0.86, "ωB97M-V on a cluster": -0.84}, {"member": "NH₃", "note": "Its own record lists a doubt.", "r²SCAN+rVV10": -0.61, "CCSD(T) on a cluster": -0.51, "HSE06-D3(BJ)": -0.53, "rev-vdW-DF2": -0.57, "RPBE": -0.56, "ωB97M-V on a cluster": -0.51}], "agreement": {"margin": 0.03, "all methods but CCSD(T) on a cluster and RPBE and ωB97M-V on a cluster": {"on_each_member's_sign": {"agree": 2, "disagree": 0}, "on_each_pair's_order": {"agree": 1, "disagree": 0}}, "all methods": {"on_each_member's_sign": {"agree": 2, "disagree": 0}, "on_each_pair's_order": {"agree": 1, "disagree": 0}}, "HSE06-D3(BJ) against r²SCAN+rVV10": {"on_each_member's_sign": {"agree": 2, "disagree": 0}, "on_each_pair's_order": {"agree": 1, "disagree": 0}, "mean_difference": 0.115, "mean_absolute_difference_as_percent_of_the_mean_size": 14.9, "mean_absolute_difference_in_changes_between_members_as_percent_of_their_mean_size": 21.9}, "rev-vdW-DF2 against r²SCAN+rVV10": {"on_each_member's_sign": {"agree": 2, "disagree": 0}, "on_each_pair's_order": {"agree": 1, "disagree": 0}, "mean_difference": 0.065, "mean_absolute_difference_as_percent_of_the_mean_size": 8.4, "mean_absolute_difference_in_changes_between_members_as_percent_of_their_mean_size": 15.6}, "CCSD(T) on a cluster against r²SCAN+rVV10": {"on_each_member's_sign": {"agree": 2, "disagree": 0}, "on_each_pair's_order": {"agree": 1, "disagree": 0}, "mean_difference": 0.105, "mean_absolute_difference_as_percent_of_the_mean_size": 13.6, "mean_absolute_difference_in_changes_between_members_as_percent_of_their_mean_size": 3.1}, "RPBE against r²SCAN+rVV10": {"on_each_member's_sign": {"agree": 2, "disagree": 0}, "on_each_pair's_order": {"agree": 1, "disagree": 0}, "mean_difference": 0.06, "mean_absolute_difference_as_percent_of_the_mean_size": 7.8, "mean_absolute_difference_in_changes_between_members_as_percent_of_their_mean_size": 6.3}, "ωB97M-V on a cluster against r²SCAN+rVV10": {"on_each_member's_sign": {"agree": 2, "disagree": 0}, "on_each_pair's_order": {"agree": 1, "disagree": 0}, "mean_difference": 0.095, "mean_absolute_difference_as_percent_of_the_mean_size": 12.3, "mean_absolute_difference_in_changes_between_members_as_percent_of_their_mean_size": 3.1}}}]}